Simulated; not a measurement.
{"formula": "SbI3", "space_group": "R-3", "property": "point defect", "of": {"defect": "I vacancy"}, "method": {"name": "DD-RSH-CAM supercell at one k-point, with the atoms held where r²SCAN+rVV10 left them after a search in PBEsol, and corrected for its size", "program": "VASP 6.6.1, with our DFT code for the band gap and the permittivities, and pydefect 0.10.1 for the correction", "known_error": "Seven anion vacancies' levels were 0.2 eV from measured ones on average."}, "notes": ["Charges from +1 to −3 were calculated, in a supercell of 48 atoms whose images lie 13.3 Å apart. There, at one mean-value k-point, away from Γ, VASP relaxed 14 defect structures with PBEsol, and then, with r²SCAN+rVV10, the best at each charge that the defect held. A relaxation stops, often at its first step in the second functional, once it is predicted to gain under 4 meV more in the first or 8 meV in the second, and that gain is counted. One that runs out of steps may have up to 50 meV left. The size correction (after Kumagai and Oba) uses a static permittivity of 7 to 22 by axis.", "VASP then ran DD-RSH-CAM on four of the defect's structures and on the perfect cell, with the atoms held. Those are the states that were stable in r²SCAN or might become so, and the hybrid hasn't tested any other charge. The valence-band top is the perfect cell's highest level, moved by r²SCAN's step from its k-point to the true top, and the gap of 2.9 eV is DD-RSH-CAM's by our DFT code. These values leave out spin–orbit coupling, which narrows the ground state's gap by 0.41 eV. DD-RSH-CAM's share of exact exchange falls from 100% at short range to 15% at long range, which is the inverse of the crystal's electronic permittivity, and is half way between at 0.4 Å.", "Only the nearest neighbours are listed, so longer bonds may be left out.", "The remaining notes are on the crystal's structure and ground state.", "The gap of a halide in r²SCAN+rVV10 is typically 25 to 35% too narrow, by our tests.", "With spin–orbit coupling a gap in r²SCAN+rVV10 is usually too narrow, so it needn't be nearer the real one than the gap without."], "caution": "Some of these results are doubtful; see the notes after them.", "values": {"host_band_gap_eV": 2.93, "stable_charges": null, "transition_levels": [{"charges": "+1/-1", "above_valence_band_eV": null, "below_conduction_band_eV": null}]}, "structure": {"cell": {"a": 7.424, "c": 20.703}, "sites": [["Sb", "6c", 0, 0, 0.1683], ["I", "18f", 0.0058, 0.3366, 0.919]], "relaxed_in": "r²SCAN+rVV10", "starting_structure": "a measured one from the Crystallography Open Database"}, "ground_state": {"method": "r²SCAN+rVV10", "program": "our DFT code", "energy_above_hull_meV_per_atom": 0, "magnetic_order": "none"}, "notes_on_the_results": {"notes": ["The study in r²SCAN has these doubts. A charge more negative than −1 would be unusual for this defect, and isn't counted. There is only a bound on the energy at a charge of 0, so the levels on either side aren't settled, and nor is the energy in mid-gap. Whether a charge more negative than −1 is stable isn't known, since that turns on an energy that this method can't give. The hybrid ran only on its structures, so a level beside a charge of −2 isn't settled here either.", "As the Fermi level rises through the gap, the defect's charge seems to go from +1 to −1, then −3. (+1/−1) isn't settled: at a charge of 0, the search for a trapped hole found only one that has at most a quarter of its orbital on any one atom, and whose depth this method can't give. Such a carrier can still be a small polaron that one atom shares with its neighbours. By r²SCAN or r²SCAN+rVV10, with the self-interaction taken out, most that we examined had over two thirds of their orbital on seven atoms. Whatever that state's energy, the charges +1 and −1 cross 1.50 eV above the valence-band top and 1.43 eV below the conduction-band bottom, so the acceptor level is at least that deep. The charge of +1 may not be stable at all, since the state at a charge of 0 may lie lower. (−1/−3) isn't settled, and came out 2.09 eV above the valence-band top and 0.84 eV below the conduction-band bottom. It takes more than one electron at once, but there the charge −2 lies 0.07 eV higher, so near that a negative U isn't shown.", "Counting from the valence-band top, the study from r²SCAN+rVV10's energies, in HSE06's gap of 2.6 eV, has (+1/−1) unsettled at 1.23 eV; (−1/−2) at 2.03 eV; (−2/−3) at 2.06 eV. That puts (−1/−2) 0.58 eV and (−2/−3) 0.56 eV below HSE06's conduction-band bottom. Not all of that study's levels are settled.", "At a charge of +1, its 2 nearest Sb (at first 3.00 to 3.07 Å away) move about 0.15 Å outwards. At a charge of −1, its 2 nearest Sb (at first 3.00 to 3.07 Å away) move about 0.35 Å inwards. At a charge of −3, one Sb atom nearby moves 2.1 Å towards the site, and then has 1 I at 2.79 Å and 1 Sb at 2.82 Å.", "At a charge of −3, DD-RSH-CAM leaves a force of 0.7 eV/Å, net of any in the perfect cell, on an atom, so that state might gain up to some tenths of an eV by relaxing.", "At a charge of −3 the defect has more electrons than its kind usually holds. The extra electrons may be trapped on the host's atoms beside it, and no run shows whether they would be lower if trapped far away."]}, "run_times": {"this_property": ["Our DFT code, r²SCAN DFPT permittivity and Born charges with their ground state (8 atoms, 4×4×4 k-mesh, further k-points of its own for the field's response): 14 s on 16 vCPUs (AMD EPYC).", "Our DFT code, RPA@r²SCAN dielectric matrix at one q-point with its ground state (8 atoms, 4 k-points, 1,374 empty bands, 150 eV screening cutoff): 49 s on 16 vCPUs (Intel Xeon).", "Our DFT code, DD-RSH-CAM single point (8 atoms, 3×3×3 k-mesh): 33 s on 16 vCPUs (Intel Xeon).", "Our DFT code, DD-RSH-CAM's screened stand-in single point with band energies (8 atoms, 3×3×3 k-mesh, bands at 6 k-points): 2.5 min on 16 vCPUs (Intel Xeon).", "Our DFT code, r²SCAN single point, 2 runs (8 atoms): 9 s (3×3×3 k-mesh) and 13 s (5×5×5 k-mesh) on 4 vCPUs (AMD EPYC).", "Our DFT code, r²SCAN single point with band energies, 3 runs (8 atoms, 3×3×3 k-mesh): from 11 s (bands at 15 k-points) to 17 s (bands at 51 k-points) on 4 vCPUs (AMD EPYC), summing to 43 s.", "Our DFT code, HSE06 single point with band energies (8 atoms, 3×3×3 k-mesh, bands at 6 k-points): 50 s on 16 vCPUs (AMD EPYC).", "Our DFT code, r²SCAN single point with band energies (8 atoms, 4×4×4 k-mesh, bands at 4 k-points): 12 s on 4 vCPUs (AMD EPYC).", "Our DFT code, r²SCAN DFPT Γ-point phonons, permittivity and Born charges with their ground state (8 atoms, 4×4×4 k-mesh, further k-points of its own for the field's response): 23 s on 16 vCPUs (AMD EPYC).", "pydefect, finite-size charge corrections, 24 runs: 2 to 3 s each on 4 vCPUs, summing to 56 s.", "Its runs, timed or not, include those on the perfect crystal, and the semilocal search for the defect's structures."]}}